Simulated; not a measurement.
{"formula": "La2RhGa", "space_group": "P2_1/m", "property": "surface energy and work function", "of": {"face": "(0 0 1)", "termination": "La, with Ga at 1.00 Å beneath it as cut"}, "method": {"name": "r²SCAN on a slab", "program": "dft", "known_error": "In our r²SCAN tests, work functions were 0.2 eV too low on average and up to 0.7 (37 faces of 16 crystals), and five elements' mean surface energies within 21% of measurement; compounds' are untested."}, "notes": ["The surface stress is rough: in our test on one face of a metal, it went from 0.8 to 1.9 N/m with the mesh and the thickness.", "The cut breaks 15.9 La–Ga (3.23 Å) and 7.9 La–La (3.89 Å) bonds per nm², for the two new faces together.", "The slab is bare and stoichiometric. A learned potential (PET-OMat) chose its cut and starting positions, from which r²SCAN relaxed it. A reconstruction may have been missed, and no other thickness was tried."], "structure": {"cell": {"a": 6.331, "b": 3.978, "c": 8.92, "beta": 110.98}, "sites": [["La", "2e", 0.1878, 0.25, 0.4075], ["La", "2e", 0.7228, 0.25, 0.9522], ["Rh", "2e", 0.1125, 0.25, 0.7922], ["Ga", "2e", 0.6529, 0.25, 0.2871]], "relaxed_in": "r²SCAN", "starting_structure": "a calculated one from the Alexandria database", "slab": {"atoms": 16, "thickness_A": 16.7, "surface_cell": {"a": 3.98, "b": 6.33, "gamma": 90.0}}}, "values": {"surface_energy_J_per_m2": 0.9, "work_function_eV": 2.43, "tensile_surface_stress_averaged_over_directions_N_per_m": 0.9, "outer_atoms_move_out_from_slab_middle_A": {"La": -0.1}}, "ground_state": {"method": "r²SCAN", "program": "dft", "energy_above_hull_meV_per_atom": 39, "magnetic_order": "none"}, "run_times": {"this_property": ["The learned potential PET-OMat, first guess at the structure, which DFT may not use (8 atoms): 9 s on 4 vCPUs (AMD EPYC).", "The learned potential PET-OMat, screening and relaxations of candidate slabs, 3 runs (at most 112 atoms): from 23 s (1 face) to 3.1 min (15 faces) on 16 vCPUs (AMD EPYC), summing to 4.1 min.", "r²SCAN relaxation in a fixed cell, 3 runs (cell with vacuum): from 37 s (16 atoms, 60 k-points, 6 steps) to 49 s (24 atoms, 50 k-points, 5 steps) on 16 vCPUs (AMD EPYC), summing to 2.2 min.", "r²SCAN single point, 6 runs: from 16 s (8 atoms, 1,078 k-points) to 60 s (16 atoms, 126 k-points, cell with vacuum) on 16 vCPUs, summing to 3.4 min.", "Together these used 2.6 vCPU-hours.", "These runs were for 3 cuts of its faces together."]}}